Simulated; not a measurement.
{"formula": "VPt6Sn", "space_group": "P4/mmm", "property": "magnetic ground state among collinear orders", "method": {"name": "r²SCAN", "program": "dft", "known_error": "On metals of V to Ni other than oxides and halides in our tests, it told rightly whether a magnet has a net moment or is an antiferromagnet in 82 of 96, made strong magnets' net moments 14% too large on average, and gave moments to 13 of 22 that have no magnetic order. Its competing phases and elements may have used any of our builds. Put on one zero, their energies agreed within 0.13 meV per atom in nine of ten, but about one magnetic run in fifty ended in another state."}, "notes": ["The moments are spins alone, and a site's is that within a sphere whose radius is about 0.4 of its atom's shortest bond.", "A label such as Pt1 counts that element's sites, in the structure's order.", "The values with spin–orbit coupling rest on a further run, with no atom moved and the spins started along c. All the others leave it out.", "Plain r²SCAN's moments in the antiferromagnetic metals that we tested were about right where the measured ones are large, but 1 to 2 μB too high where those are about 2 μB or less. Plain r²SCAN also gives moments, small or large, to many metals that have no magnetic order."], "caution": "Some of these results are doubtful; see the notes after them.", "values": {"magnetic_order": "antiferromagnetic", "kind_of_order_is_decided_in_this_method": false, "net_moment_μB_per_formula_unit": 0.0, "site_moments_μB": {"V": [1.48, -1.48], "Pt1": [0.05, -0.05]}, "with_spin_orbit": {"sizes_of_spin_moments_μB": {"V": 1.49}}, "without_it_on_the_same_k_points": {"sizes_of_spin_moments_μB": {"V": 1.48}}, "list_of_orders": [{"order": "the ground state's order (spins opposed in none of the V–V pairs at 3.95 Å and all at 7.97 Å)", "energy_meV_per_magnetic_atom": -4.6}, {"order": "spins opposed in none of the V–V pairs at 3.95 Å and half at 7.97 Å", "energy_meV_per_magnetic_atom": -2.0}, {"order": "parallel spins", "energy_meV_per_magnetic_atom": 0}, {"order": "spins opposed in all of the V–V pairs at 3.95 Å and none at 7.97 Å", "energy_meV_per_magnetic_atom": 37}]}, "structure": {"cell": {"a": 3.953, "c": 7.97}, "sites": [["V", "1a", 0, 0, 0], ["Pt", "1c", 0.5, 0.5, 0], ["Pt", "1d", 0.5, 0.5, 0.5], ["Pt", "4i", 0, 0.5, 0.238], ["Sn", "1b", 0, 0, 0.5]], "relaxed_in": "r²SCAN", "starting_structure": "a calculated one from the Alexandria database"}, "ground_state": {"method": "r²SCAN", "program": "dft", "energy_above_hull_meV_per_atom": 3}, "notes_on_the_results": {"notes": ["By their coarse meshes of k-points, the list's energies can be several meV off.", "The magnetic order is undecided, since the lowest states are too close to rank with confidence. One of them has a net moment of 1.3 μB per formula unit, and the values are for another. Spins are parallel out to 7.91 Å, and opposed in all of the V–V pairs at 7.97 Å and in none at 8.84 Å. The spins form alternating (001) layers, 8.0 Å apart.", "This is the lowest state found from nine collinear starts. The list's distances and energies, per V, are from rougher runs with fewer k-points, on the structure relaxed from parallel spins. With the full k-points, and relaxed only where that promised a gain, this state lies 1.0 meV per V below parallel spins. Relaxing this order promised next to no gain, so its structure is the one to which the parallel start relaxed. The list leaves out further states, from +40 up."]}}